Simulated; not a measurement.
{"formula": "CrCu4Sn", "space_group": "F-43m", "property": "Mössbauer parameters", "of": {"nucleus": "119Sn"}, "method": {"name": "r²SCAN", "program": "dft", "known_error": "In our tests its isomer shifts missed 27 measured ones by 0.12 mm/s on average, and its splittings were typically a quarter off, and too large for tin(II)."}, "notes": ["The parameters are for atoms at rest. Velocities are for the γ ray of 23.87 keV.", "The hyperfine field rests on the calculated magnetic order, leaves out its orbital and dipolar parts, and isn't given as a value. At Sb in Pd₂MnSb it was 15% too large (Phys. Rev. C 13, OSTI 7362589).", "The isomer shift is against CaSnO₃ or SnO₂, from the density at the nucleus by a straight line that is fitted to the measured shifts of 27 sites. How well it ranks similar crystals hasn't been tested.", "The values leave out spin–orbit coupling.", "The remaining notes are on the crystal's structure and ground state.", "r²SCAN puts the magnetic metals Cr, Fe and Co too low in energy beside many of their compounds, so one that has been made can seem unstable, most of all where that element is among its competing phases. r²SCAN puts grey tin, the reference for Sn, about 0.1 eV per atom too far below white tin, the metal (against the real difference in Mehl et al., arXiv:2010.07168). So a metal's formation energy can be about 0.1 eV too high for each Sn atom, as our fit to measured intermetallics also finds, with a wide scatter. That changes its energy above the hull only where elemental Sn is a competing phase.", "r²SCAN can give a metal moments that are too large, or that the real one lacks, and can choose the wrong order."], "structure": {"cell": {"a": 6.921}, "sites": [["Cr", "4a", 0, 0, 0], ["Cu", "16e", 0.6256, 0.6256, 0.6256], ["Sn", "4c", 0.25, 0.25, 0.25]], "relaxed_in": "r²SCAN", "starting_structure": "a calculated one from the Alexandria database"}, "values": {"sites": {"Sn": {"isomer_shift_mm_per_s": 1.46, "quadrupole_splitting_mm_per_s": 0, "contact_hyperfine_field_T": null}}}, "ground_state": {"method": "r²SCAN", "program": "dft", "energy_above_hull_meV_per_atom": 34, "magnetic_order": "ferromagnetic"}, "notes_on_the_results": {"notes": ["At Sn the calculation gives a contact hyperfine field of −14.9 T, counted as positive along the crystal's net spin moment.", "By Löwdin's projections, Sn's valence shell holds 1.48 s and 3.42 p electrons. These counts move charge from anions to cations, so they compare only between sites with like neighbours, and to about 0.03 electron. In a few test crystals an s electron was worth about +3.6 mm/s of shift, and a p electron −0.4."]}, "run_times": {"this_property": ["r²SCAN single point with electric field gradients (6 atoms, 17×17×17 k-mesh, spin-polarised): 25 s on 16 vCPUs (AMD EPYC).", "r²SCAN single point with electric field gradients (6 atoms, 13×13×13 k-mesh, spin-polarised): 75 s on 4 vCPUs (Intel Xeon).", "r²SCAN single point (6 atoms, 10×10×10 k-mesh, spin-polarised): 60 s on 4 vCPUs (Intel Xeon).", "Together these used 16 vCPU-minutes."]}}